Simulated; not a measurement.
{"formula": "HfTiSnO6", "space_group": "P4_2nm", "property": "orbital make-up of the electronic states", "method": {"name": "r²SCAN, with Löwdin's projections of the states", "program": "our DFT code", "known_error": "In our tests on 61 crystals, our DFT code and VASP agreed within 0.05 eV on a centre and 1 point on a share nine times in ten, but another choice of orbitals often changes a share by 10 to 60% of itself, and typically moves a centre by 0.1 eV, or by 0.3 for an early metal's d and 0.7 for a metal's p."}, "notes": ["Our DFT code projects the states on free atoms' orbitals, made orthogonal by Löwdin's method, and our own script averages over energy, so counts and shares are approximate.", "A shell's centre is the mean energy of the middle 80% of its filled states, over all its element's atoms, and its marks are the means around their 10% and 90% points. Its count includes its share of the bonds, so a formally empty shell has one too.", "What a shell has below the lowest energy that is counted, as in the 2s bands of N, O and F, is left out, so its count can be short.", "Energies are from the valence-band top, and states are counted down to −12 eV, or −17 for Sn 5s. A shell may have gaps between its marks, so its centre is a mean and needn't be a level. Weight in a distant band can pull a mark far out, and the centre too.", "The shares of the highest filled and the lowest empty state are means over any states that are degenerate with them. Those within 0.3 eV can differ, since a flatter band nearby can outweigh that state.", "The rest of the states lies in shells that aren't named, such as most elements' outer s, or in no orbital, as between the atoms. Most metals' empty p shells aren't projected on, so their neighbours' counts and shares take in part of that weight.", "These states are calculated without spin–orbit coupling, which would split Hf 5d and Sn 5p.", "The remaining notes are on the crystal's structure and ground state.", "The gap in r²SCAN is typically 20 to 30% too narrow, by our tests."], "structure": {"cell": {"a": 4.736, "c": 9.382}, "sites": [["Hf", "2a", 0, 0, 0], ["Ti", "2a", 0, 0, 0.3316], ["Sn", "2a", 0, 0, 0.6667], ["O", "4c", 0.1919, 0.1919, 0.1747], ["O", "4c", 0.1902, 0.1902, 0.4944], ["O", "4c", 0.2044, 0.2044, 0.8323]], "relaxed_in": "r²SCAN", "starting_structure": "a calculated one from the Alexandria database"}, "values": {"filled_shells": {"Hf 5d": {"electrons_per_atom": 1.6, "centre_eV": -3.49, "lower_mark_eV": -5.5, "upper_mark_eV": -1.6}, "Ti 3d": {"electrons_per_atom": 1.9, "centre_eV": -3.43, "lower_mark_eV": -5.2, "upper_mark_eV": -1.7}, "Sn 5s": {"electrons_per_atom": 0.6, "centre_eV": -6.72, "lower_mark_eV": -7.0, "upper_mark_eV": -4.7}, "Sn 5p": {"electrons_per_atom": 0.8, "centre_eV": -4.3, "lower_mark_eV": -5.3, "upper_mark_eV": -2.3}, "O 2p": {"electrons_per_atom": 5.0, "centre_eV": -2.55, "lower_mark_eV": -5.0, "upper_mark_eV": -0.8}}, "shares_within_0.3_eV_of_the_valence_band_top_percent": {"O 2p": 99, "the rest": 1}, "shares_within_0.3_eV_of_the_conduction_band_bottom_percent": {"Ti 3d": 72, "Sn 5s": 12, "O 2p": 8, "Hf 5d": 6, "Sn 5p": 1, "the rest": 2}, "shares_of_the_highest_filled_state_percent": {"O 2p": 99}, "shares_of_the_lowest_empty_state_percent": {"Ti 3d": 70, "Sn 5s": 14, "Hf 5d": 8, "O 2p": 5, "the rest": 3}}, "ground_state": {"method": "r²SCAN", "program": "our DFT code", "energy_above_hull_meV_per_atom": 51, "magnetic_order": "none"}, "run_times": {"this_property": ["Our DFT code, r²SCAN single point with density of states (18 atoms, 108 k-points, 864-point k-mesh for the density of states): 31 s on 16 vCPUs (AMD EPYC)."]}}